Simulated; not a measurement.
{"formula": "ScMn6Sn2Ge4", "space_group": "P6/mmm", "property": "relaxed structure and formation energy", "method": {"name": "r²SCAN", "program": "dft", "known_error": "On magnetic metals in our tests, it missed measured formation enthalpies by 0.08 eV per atom and volumes by 2% on average. Its competing phases and elements may have used any of our builds. Put on one zero, their energies agreed within 0.13 meV per atom in nine of ten, but about one magnetic run in fifty ended in another state."}, "notes": ["A learned potential took the relaxation's first steps, and DFT finished it. No distortion of lower symmetry was looked for, except any that an order of spins or orbitals brings, so the crystal may be unstable against one.", "The values with spin–orbit coupling rest on a further run, with no atom moved and the spins started along c. All the others leave it out.", "The hull is built from a list of measured and predicted phases of these elements, in the same method. Most of those were relaxed by a learned potential and then loosely by DFT, which in a few left the potential's cell as it was.", "In our tests the cohesive energies of 22 transition metals missed by 0.4 eV per atom on average, and a compound carries its elements' errors in proportion.", "The states at the Fermi level are averaged over about 0.1 eV.", "A label such as Ge1 counts that element's sites, in the structure's order.", "Our list of phases has no other structure of this formula, so none was compared.", "r²SCAN puts grey tin, the reference for Sn, about 0.1 eV per atom too far below white tin, the metal (against the real difference in Mehl et al., arXiv:2010.07168). So a metal's formation energy can be about 0.1 eV too high for each Sn atom, as our fit to measured intermetallics also finds, with a wide scatter. That changes its energy above the hull only where elemental Sn is a competing phase.", "r²SCAN can give a metal moments that are too large, or that the real one lacks, and can choose the wrong order."], "values": {"formation_energy_eV_per_atom": -0.215, "energy_above_hull_meV_per_atom": 63, "cohesive_energy_eV_per_atom": 3.71, "band_gap_eV": 0.0, "states_at_fermi_level_per_eV_per_atom": 0.37, "unenhanced_sommerfeld_coefficient_mJ_per_K2_per_mol_of_atoms": 0.87, "density_g_per_cm3": 7.5, "volume_Å3_per_atom": 15.37, "magnetic_order": "antiferromagnetic", "kind_of_order_is_decided_in_this_method": true, "net_moment_μB_per_formula_unit": 0.0, "formation_energy_with_spin_orbit_eV_per_atom": -0.214, "band_gap_with_spin_orbit_eV": 0.0, "states_at_fermi_level_with_spin_orbit_per_eV_per_atom": 0.37, "dimensions_of_bonding": 3, "is_polar": false, "nearest_neighbours_Å": {"Mn–Ge": 2.51, "Mn–Sn": 2.72, "Sc–Ge": 2.75}, "neighbours": {"Sc": "8 Ge (2 at 2.75 and 6 at 2.99 Å) and 12 Mn at 3.29 Å", "Mn": "4 Ge (2 at 2.51 and 2 at 2.69 Å), 4 Mn at 2.59 Å, 2 Sn at 2.72 Å and 2 Sc at 3.29 Å [distorted icosahedron]", "Sn": "6 Mn at 2.72 Å, 3 Sn at 2.99 Å and 6 Ge at 3.37 Å", "Ge1": "6 Mn at 2.51 Å, 3 Ge at 2.99 Å and 3 Sc at 2.99 Å", "Ge2": "6 Mn at 2.69 Å, 1 Sc at 2.75 Å, 1 Ge at 3.08 Å and 6 Sn at 3.37 Å"}, "lowest_mixture_of_other_formulas": [{"formula": "Mn5Ge3", "space_group": "P6_3/mcm", "share_of_atoms": 0.615, "formation_energy_eV_per_atom": -0.193, "structure_is_from": "the Materials Project"}, {"formula": "ScMnGe", "space_group": "Pnma", "share_of_atoms": 0.231, "formation_energy_eV_per_atom": -0.687, "structure_is_by_analogy": true}, {"formula": "Sn", "share_of_atoms": 0.154}], "energy_above_that_mixture_meV_per_atom": 63}, "structure": {"cell": {"a": 5.185, "c": 8.585}, "sites": [["Sc", "1a", 0, 0, 0], ["Mn", "6i", 0.5, 0, 0.2353], ["Sn", "2d", "1/3", "2/3", 0.5], ["Ge", "2c", "1/3", "2/3", 0], ["Ge", "2e", 0, 0, 0.3204]], "relaxed_in": "r²SCAN", "before_relaxation": {"source": "a calculated one from the Open Quantum Materials Database", "space_group": "P6/mmm", "cell": {"a": 5.186, "c": 8.491}, "sites": [["Sc", "1a", 0, 0, 0], ["Mn", "6i", 0.5, 0, 0.2356], ["Sn", "2d", "1/3", "2/3", 0.5], ["Ge", "2c", "1/3", "2/3", 0], ["Ge", "2e", 0, 0, 0.3253]]}}, "notes_on_the_results": {"notes": ["The formation energy is relative to hcp Sc (ferromagnetic in r²SCAN, unlike the real metal; the moments lower that metal by about 40 meV per Sc atom), antiferromagnetic δ-Mn (lower in r²SCAN than its usual form), grey Sn and diamond Ge."]}, "run_times": {"relaxation_and_ground_state": ["The learned potential PET-OMat, first guess at the structure, which DFT may not use (13 atoms): 11 s on 4 vCPUs (AMD EPYC).", "r²SCAN single point, 3 runs (13 atoms, spin-polarised): from 47 s (75 k-points) to 69 s (196 k-points, light settings) on 4 vCPUs (Intel Xeon), summing to 3.0 min.", "r²SCAN relaxation, 5 runs (spin-polarised): from 20 s (13 atoms, 245 k-points, 6 steps) to 63 s (26 atoms, 147 k-points, 6 steps) on 16 vCPUs (Intel Xeon), summing to 3.2 min.", "r²SCAN single point, 5 runs (13 atoms, light settings): from 19 s (196 k-points) to 62 s (196 k-points, spin-polarised) on 4 vCPUs (Intel Xeon), summing to 3.2 min.", "r²SCAN single point, 17 runs (spin-polarised): from 7 s (13 atoms, 196 k-points, light settings) to 70 s (26 atoms, 300 k-points) on 16 vCPUs, summing to 7.8 min.", "r²SCAN single point with band energies (26 atoms, 300 k-points, bands at 78 k-points, spin-polarised): 4.8 min on 16 vCPUs (Intel Xeon).", "r²SCAN single point with density of states (26 atoms, 72 k-points, 576-point k-mesh for the density of states, spin-polarised): 45 s on 16 vCPUs (Intel Xeon).", "r²SCAN+SOC single point with density of states (26 atoms, 72 k-points, 576-point k-mesh for the density of states): 2.6 min on 16 vCPUs (AMD EPYC).", "Together these used 5.6 vCPU-hours."]}}